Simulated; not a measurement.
{"formula": "LaB2O4Cl", "space_group": "P-1", "property": "dielectric response", "method": {"name": "r²SCAN perturbation theory, at 0 K", "program": "dft", "known_error": "In our tests against measurements, in r²SCAN, electronic permittivities of main-group and closed-shell compounds were typically 4% too high (65 crystals), and static ones under 20 were 4% off (85, mostly measured at room temperature)."}, "notes": ["The indices and the reflectance, at normal incidence, hold well below the gap and above the vibrations, and the polarisability is by Clausius and Mossotti's relation. A single permittivity is a mean over directions, and the single index and the reflectance follow from the mean electronic permittivity. The principal indices are listed lowest first, and the birefringence is their spread.", "Tensors have x along a and y in the plane of a and b, and a Born tensor is that of the atom at its site's listed position, with a row for each direction of the field. An element's sites are numbered in the structure's order.", "The listed frequencies are harmonic, at Γ and transverse, with each degenerate set given once. Stability away from Γ wasn't calculated.", "The remaining notes are on the crystal's structure and ground state.", "The gap in r²SCAN is typically 20 to 30% too narrow, by our tests."], "values": {"static_permittivity": 10.1, "electronic_permittivity": 3.26, "ionic_permittivity": 6.82, "refractive_index": 1.81, "principal_refractive_indices": [1.776, 1.808, 1.831], "birefringence": 0.054, "reflectance_below_the_gap": 0.082, "electronic_polarisability_Å3_per_formula_unit": 11.1, "static_permittivity_tensor": [[12.2, -0.37, 0.2], [-0.37, 7.84, 0.89], [0.2, 0.89, 10.2]], "electronic_permittivity_tensor": [[3.35, 0.01, -0.02], [0.01, 3.27, -0.02], [-0.02, -0.02, 3.16]], "born_charges_e": [{"site": "La", "mean": 4.16, "tensor": [[4.5, -0.06, -0.03], [-0.05, 3.87, 0.07], [-0.01, 0.08, 4.13]]}, {"site": "B1", "mean": 2.46, "tensor": [[2.72, -0.24, -0.15], [0.04, 3.01, -0.42], [-0.23, -0.54, 1.64]]}, {"site": "B2", "mean": 2.35, "tensor": [[2.78, 0.22, 0.04], [-0.13, 3.3, -0.29], [0.17, -0.37, 0.96]]}, {"site": "O1", "mean": -1.83, "tensor": [[-2.37, 0.68, -0.17], [0.77, -2.23, 0.23], [-0.2, 0.27, -0.9]]}, {"site": "O2", "mean": -2.06, "tensor": [[-1.64, -0.26, 0.09], [-0.34, -2.19, 0.21], [0.09, 0.4, -2.35]]}, {"site": "O3", "mean": -1.99, "tensor": [[-2.39, 0.36, -0.05], [0.45, -2.61, 0.24], [-0.07, 0.29, -0.98]]}, {"site": "O4", "mean": -1.82, "tensor": [[-2.39, -0.67, 0.24], [-0.67, -2.27, 0.06], [0.2, 0.07, -0.79]]}, {"site": "Cl", "mean": -1.26, "tensor": [[-1.21, -0.05, 0.03], [-0.07, -0.88, -0.1], [0.06, -0.21, -1.7]]}], "infrared_active_frequencies_cm-1": [88, 129, 132, 145, 179, 190, 206, 227, 331, 337, 396, 632, 650, 659, 718, 738, 1091, 1195, 1218, 1387, 1452], "permittivity_that_each_adds": [0.72, 1.04, 0.5, 1.79, 0.11, 0.58, 0.94, 0.11, 0.1, 0.08, 0.04, 0.07, 0.08, 0.1, 0.03, 0.03, 0.01, 0.21, 0.01, 0.18, 0.07], "other_optical_frequencies_cm-1": [68, 81, 118, 127, 154, 162, 171, 189, 203, 213, 225, 291, 351, 392, 624, 658, 696, 721, 750, 1091, 1196, 1223, 1381, 1462], "highest_polar_longitudinal_frequency_cm-1": 1565}, "structure": {"cell": {"a": 4.238, "b": 6.629, "c": 8.203, "alpha": 82.04, "beta": 89.29, "gamma": 72.12}, "sites": [["La", "2i", 0.2137, 0.0321, 0.2219], ["B", "2i", 0.1662, 0.3502, 0.8539], ["B", "2i", 0.4368, 0.4378, 0.1919], ["O", "2i", 0.0992, 0.4649, 0.1756], ["O", "2i", 0.1617, 0.1547, 0.9201], ["O", "2i", 0.366, 0.7626, 0.7926], ["O", "2i", 0.4773, 0.3752, 0.8199], ["Cl", "2i", 0.1479, 0.2028, 0.543]], "relaxed_in": "r²SCAN", "starting_structure": "a measured one from the Crystallography Open Database"}, "ground_state": {"method": "r²SCAN", "program": "dft", "energy_above_hull_meV_per_atom": 0, "magnetic_order": "none"}, "notes_on_the_results": {"notes": ["Of the 6.82 that the ions add to the mean permittivity, 1.79 comes from the vibration at 145 cm⁻¹ (kinetic energy 43% O, 38% La and 12% B), 1.04 from that at 129 cm⁻¹ (36% Cl, 29% La and 27% O) and 0.94 from that at 206 cm⁻¹ (41% O, 36% La and 15% Cl). The lowest vibration that adds 0.1 or more is at 88 cm⁻¹ (79% Cl), and adds 0.72. The polar vibrations' mean frequency, weighted by what each adds and taken over inverse squares, is 147 cm⁻¹.", "The lowest optical vibration's kinetic energy is 74% La and 18% O, and the highest one's 70% B and 30% O.", "The structure's symmetry forbids piezoelectricity."]}, "run_times": {"this_property": ["r²SCAN DFPT Γ-point phonons, permittivity and Born charges with their ground state (16 atoms, 48 k-points, further k-points of its own for the field's response): 26 s on 16 vCPUs (AMD EPYC)."]}}